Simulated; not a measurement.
{"material": "amorphous SiO₂/largely crystalline HfO₂ with an oxide layer of Pm, at 10.9×10¹⁴ cations/cm²", "family": "thinner and thicker dipole layers between amorphous silica and largely crystalline hafnia", "design": {"dopant": "Pm", "codopant": null, "share": 50, "cations": 12}, "added_cations_1e14_per_cm2": {"Pm": 10.88}, "method": "Learned potentials made this structure. NEP89 quenched the two films, and PET-MAD relaxed them, and then, with every mass set to 25 u, melted the middle of the stack at 5000 K, held it at 3200 K for 4.5 ps, cooled it to 1400 K in 9 ps and then to 100 K, and relaxed it. r²SCAN in our DFT code at 500 eV (PAW, Γ point, dipole correction) then relaxed it for up to 12 steps, towards 0.12 eV/Å. Atoms tagged 0 stayed where the potentials put them, and those tagged 2 moved as one body. The undoped stacks' and crystalline oxides' values were calculated beforehand in our DFT code, with the same PAW files. A threshold shift is the vacuum step of a blank, which is the same stack with a layer of HfO₂, less this stack's. The learned potential is poor for open 4f shells, so it melted La in place of Pm, and only the DFT relaxation tells the two apart. There Pm is trivalent, with its 4f electrons held in the core, so their levels are left out of the gap. The blank's layer has as many cations as this one. What HSE06 adds to the blank is taken from a blank with eight. No cell was tested for whether bonds still join the silica to the hafnia.", "check_against_measurements": "At this dose the method failed its check. With La, Al and Y, mean shifts from the blank were 0.37 V off, where predicting no shift gives 0.29, though the three came out in the measured order. From the stack with no layer, which wasn't the check's zero, they were 0.20 V off. The measured values were interpolated or scaled from other doses, and the other elements and quantities are unchecked at this one. No measured shift was compared for Pm.", "limits": "There is no silicon channel, gate metal or fixed charge, and the layer was put at the interface by hand. The potentials have no explicit long-range electrostatics. PET-MAD's energies favour large dipoles more than r²SCAN's do, so it probably exaggerates differences between layers. The slab's free faces can set its gap. The melt's height is fixed by an assumed volume for each oxide, which the added thickness mostly repeats.", "note": "This is one small glass. Its step scatters from glass to glass by 0.6 to 1.2 V, depending on the layer, so only the mean of many is a prediction. A state's shares are as our DFT code divides it among the atoms, and another division would give other shares.", "caution": "Some of these results are doubtful; see the notes after them.", "zero_of_the_shifts": "The blank only adds HfO₂ to HfO₂, which should shift nothing, yet its vacuum step lies 0.41 ± 0.05 V from that of the stack with no layer, for an unknown cause. So the zero of these shifts is unsure by about that much, and those from the blank were mostly more negative than the measured ones.", "threshold_shift_of_all_cells_V": {"mean": -0.833, "standard_error": 0.078, "cells": 128, "mean_from_the_stack_with_no_layer": -0.423}, "r2SCAN": {"vacuum_step_hafnia_less_silica_eV": -1.001, "slab_gap_eV": 4.469, "highest_filled_state_shares": {"O": 0.94, "Si": 0.02, "Hf": 0.01, "Pm": 0.03}, "lowest_empty_state_shares": {"O": 0.42, "Si": 0.0, "Hf": 0.55, "Pm": 0.02}, "threshold_shift_V": -0.056, "largest_force_left_eV_per_angstrom": 0.101, "dopants": {"Pm": {"effective_coordination_number": 5.8, "oxygen_bond_angstrom": 2.388, "share_of_its_oxygens_on_Si": 0.6, "share_of_its_oxygens_on_Hf": 0.44}}, "Si_O_Si_bridges": 36, "oxygens_on_one_Si": 24, "O_O_bonds": 0}, "structure_from_the_learned_potentials": {"cell_angstrom": [10.5, 10.5, 31.0], "elements": "O Si O O Si O O O Si O O O Si Si O O Si O O Si Si Si O O O O O O O Si Si O O Si O Si Si O Si O O O O O O O Si O O Si O Si O Si O Si O O O Si O O O Si O O Si Si O O O O O O Hf O O Hf O Hf O Hf O O Hf O O O O O O Hf O O Hf Hf O O Hf O Hf O O O O O O Hf Hf Hf O Hf O Hf Hf O Hf O O O O Hf O O O Hf Hf O O Hf O O O Hf O O Hf O O O Hf O O O Pm Pm O Pm Pm Pm O O O O O Pm O Pm O Pm O O O O O O O O O Pm Pm O Pm Pm", "tags": "111010011110011110000000011011011100110100001000111110100110100100001011222122221211212122112121111122112111112221121122112212211222121112221221111111111111111111111111111111", "positions_angstrom": [[8.789, 4.067, 17.219], [0.634, 1.908, 12.204], [5.986, 6.14, 9.389], [5.727, 4.44, 7.568], [5.918, 8.081, 11.374], [9.86, 3.636, 6.168], [4.069, 10.345, 7.906], [0.618, 5.37, 16.948], [2.899, 3.811, 13.378], [6.862, 3.763, 9.896], [1.973, 2.62, 19.652], [3.89, 1.062, 5.564], [5.192, 7.603, 6.352], [9.125, 2.84, 14.241], [1.104, 6.288, 10.84], [3.215, 5.821, 9.429], [1.799, 6.664, 9.417], [2.062, 2.992, 5.917], [9.553, 6.292, 6.326], [6.739, 4.906, 8.725], [4.602, 10.347, 6.361], [10.162, 10.208, 6.794], [0.714, 2.523, 8.104], [4.682, 3.587, 5.48], [3.867, 2.398, 7.822], [0.632, 0.391, 12.718], [3.574, 1.062, 16.819], [0.279, 1.008, 5.996], [8.737, 2.021, 9.318], [8.547, 8.694, 9.675], [3.622, 2.554, 6.203], [2.063, 8.236, 9.365], [5.85, 6.994, 12.597], [9.706, 4.912, 16.237], [6.201, 0.14, 6.529], [4.479, 6.776, 9.196], [5.186, 6.162, 16.981], [7.221, 1.584, 11.502], [4.22, 1.172, 8.848], [3.4, 0.932, 10.214], [7.399, 4.626, 5.592], [4.439, 8.884, 5.654], [8.222, 4.952, 8.039], [5.248, 6.187, 5.557], [5.804, 1.462, 9.387], [1.017, 6.368, 8.033], [5.783, 4.693, 5.975], [9.318, 7.638, 8.661], [4.478, 3.421, 13.078], [1.666, 6.477, 12.382], [3.931, 0.535, 14.186], [2.893, 0.398, 15.467], [2.001, 2.727, 12.511], [8.778, 4.847, 6.492], [4.658, 7.921, 10.337], [7.301, 9.563, 7.031], [8.658, 9.953, 6.253], [2.778, 5.308, 12.732], [6.928, 1.721, 18.098], [10.303, 7.266, 7.417], [9.604, 9.39, 10.69], [10.142, 0.188, 8.348], [4.367, 7.405, 7.722], [7.24, 2.165, 9.993], [7.586, 9.566, 8.634], [0.325, 8.695, 6.763], [10.347, 1.604, 9.115], [0.586, 2.57, 6.488], [7.43, 8.092, 10.743], [6.732, 8.081, 6.629], [0.575, 1.661, 10.549], [2.398, 7.941, 12.597], [8.791, 9.459, 23.506], [5.292, 6.736, 23.705], [1.792, 8.21, 25.091], [9.873, 9.153, 14.787], [3.534, 1.814, 25.515], [0.038, 0.374, 23.985], [5.285, 4.207, 23.508], [0.038, 5.623, 23.992], [8.971, 1.338, 14.865], [5.294, 8.209, 25.095], [5.129, 2.6, 19.905], [8.794, 0.416, 19.965], [7.04, 0.372, 23.992], [6.565, 6.513, 17.863], [7.037, 1.812, 25.52], [8.29, 10.242, 16.927], [0.042, 9.505, 25.458], [1.79, 6.736, 23.703], [7.046, 8.123, 21.644], [8.837, 4.305, 21.407], [1.788, 1.486, 23.699], [1.966, 0.08, 19.842], [8.786, 2.959, 25.096], [1.791, 9.162, 21.352], [2.192, 8.013, 19.548], [3.52, 8.025, 21.675], [6.855, 1.208, 20.004], [3.871, 6.716, 17.75], [1.786, 2.958, 25.092], [7.045, 9.506, 25.468], [8.435, 8.125, 19.522], [5.576, 9.389, 16.647], [3.541, 7.066, 25.515], [5.321, 5.317, 19.881], [3.555, 0.098, 21.898], [5.249, 4.02, 21.42], [0.228, 1.264, 19.887], [3.572, 6.594, 20.107], [0.038, 1.811, 25.516], [3.539, 5.623, 23.99], [8.79, 6.736, 23.704], [3.514, 1.465, 20.381], [1.714, 4.074, 21.28], [8.788, 1.489, 23.703], [10.159, 10.495, 16.394], [0.025, 8.172, 21.167], [3.544, 9.508, 25.466], [0.043, 7.063, 25.519], [5.223, 7.926, 19.798], [8.81, 9.293, 21.275], [5.297, 9.456, 23.51], [5.29, 1.485, 23.706], [6.991, 5.388, 21.863], [8.792, 8.21, 25.093], [7.039, 5.621, 23.993], [0.079, 5.317, 21.868], [1.942, 5.361, 19.783], [3.539, 0.372, 23.989], [7.029, 4.254, 25.469], [1.796, 9.457, 23.505], [0.139, 0.138, 21.772], [5.286, 2.96, 25.094], [6.921, 0.131, 21.804], [7.002, 9.542, 14.411], [5.244, 9.194, 21.448], [8.78, 4.208, 23.511], [7.043, 7.062, 25.52], [1.786, 4.207, 23.509], [6.98, 6.815, 20.095], [0.031, 4.254, 25.465], [3.534, 4.257, 25.466], [10.326, 2.96, 20.926], [3.775, 9.256, 17.979], [6.876, 4.004, 18.276], [3.444, 2.88, 21.772], [0.884, 7.481, 15.31], [5.972, 5.0, 13.955], [1.788, 3.036, 16.908], [0.174, 8.73, 17.296], [3.577, 5.351, 21.807], [7.653, 3.51, 14.174], [9.058, 6.282, 15.67], [5.278, 4.573, 16.599], [7.726, 8.145, 16.367], [8.525, 5.408, 19.756], [8.761, 10.102, 12.967], [0.164, 1.391, 17.885], [6.541, 0.887, 16.01], [9.812, 2.673, 12.745], [7.324, 2.97, 20.906], [2.787, 9.251, 15.686], [2.634, 3.795, 14.95], [5.082, 0.044, 19.823], [10.163, 3.772, 15.107], [5.556, 9.536, 12.04], [5.481, 6.823, 15.492], [1.389, 1.018, 15.477], [4.93, 1.312, 12.017], [0.093, 6.941, 19.089], [0.46, 6.376, 13.413], [1.719, 9.621, 10.966], [4.76, 8.669, 14.179]]}, "structure_after_r2SCAN": {"cell_angstrom": [10.5, 10.5, 31.0], "elements": "O Si O O Si O O O Si O O O Si Si O O Si O O Si Si Si O O O O O O O Si Si O O Si O Si Si O Si O O O O O O O Si O O Si O Si O Si O Si O O O Si O O O Si O O Si Si O O O O O O Hf O O Hf O Hf O Hf O O Hf O O O O O O Hf O O Hf Hf O O Hf O Hf O O O O O O Hf Hf Hf O Hf O Hf Hf O Hf O O O O Hf O O O Hf Hf O O Hf O O O Hf O O Hf O O O Hf O O O Pm Pm O Pm Pm Pm O O O O O Pm O Pm O Pm O O O O O O O O O Pm Pm O Pm Pm", "tags": "111010011110011110000000011011011100110100001000111110100110100100001011222122221211212122112121111122112111112221121122112212211222121112221221111111111111111111111111111111", "positions_angstrom": [[8.823, 4.452, 16.953], [0.693, 2.012, 12.132], [5.981, 6.128, 9.406], [5.727, 4.44, 7.568], [5.849, 8.235, 11.307], [9.86, 3.636, 6.168], [4.069, 10.345, 7.906], [0.592, 5.799, 16.556], [2.986, 3.92, 13.229], [6.868, 3.761, 9.889], [1.874, 3.0, 19.093], [3.89, 1.062, 5.564], [5.192, 7.603, 6.352], [9.082, 3.101, 13.998], [1.071, 6.299, 10.827], [3.195, 5.862, 9.441], [1.777, 6.71, 9.422], [2.062, 2.992, 5.917], [9.553, 6.292, 6.326], [6.739, 4.906, 8.725], [4.602, 10.347, 6.361], [10.162, 10.208, 6.794], [0.714, 2.523, 8.104], [4.682, 3.587, 5.48], [3.867, 2.398, 7.822], [0.624, 0.501, 12.658], [3.4, 1.253, 16.629], [0.279, 1.008, 5.996], [8.739, 2.007, 9.343], [8.556, 8.714, 9.671], [3.622, 2.554, 6.203], [1.986, 8.285, 9.384], [5.752, 7.183, 12.533], [9.681, 5.27, 15.894], [6.201, 0.14, 6.529], [4.479, 6.776, 9.196], [5.22, 6.501, 16.633], [7.206, 1.586, 11.507], [4.22, 1.172, 8.848], [3.38, 0.935, 10.207], [7.399, 4.626, 5.592], [4.439, 8.884, 5.654], [8.222, 4.952, 8.039], [5.248, 6.187, 5.557], [5.787, 1.481, 9.412], [1.017, 6.368, 8.033], [5.783, 4.693, 5.975], [9.318, 7.638, 8.661], [4.564, 3.541, 12.916], [1.666, 6.521, 12.346], [3.874, 0.768, 13.986], [2.78, 0.638, 15.232], [2.07, 2.836, 12.373], [8.778, 4.847, 6.492], [4.647, 7.989, 10.24], [7.301, 9.563, 7.031], [8.658, 9.953, 6.253], [2.884, 5.436, 12.61], [6.855, 2.152, 17.592], [10.303, 7.266, 7.417], [9.612, 9.447, 10.673], [10.142, 0.188, 8.348], [4.367, 7.405, 7.722], [7.239, 2.173, 9.998], [7.586, 9.566, 8.634], [0.325, 8.695, 6.763], [10.347, 1.604, 9.115], [0.586, 2.57, 6.488], [7.397, 8.224, 10.751], [6.732, 8.081, 6.629], [0.636, 1.662, 10.498], [2.253, 8.067, 12.558], [8.709, 9.822, 23.013], [5.209, 7.099, 23.212], [1.71, 8.574, 24.598], [9.695, 9.376, 14.516], [3.451, 2.178, 25.022], [-0.044, 0.737, 23.492], [5.202, 4.57, 23.015], [-0.044, 5.986, 23.498], [8.816, 1.596, 14.605], [5.212, 8.573, 24.602], [5.086, 2.944, 19.467], [8.716, 0.762, 19.508], [6.957, 0.735, 23.499], [6.602, 6.887, 17.473], [6.955, 2.175, 25.027], [8.153, 10.451, 16.648], [-0.041, 9.869, 24.965], [1.707, 7.099, 23.21], [6.97, 8.507, 21.192], [8.775, 4.674, 20.924], [1.706, 1.85, 23.206], [1.863, 0.448, 19.371], [8.703, 3.322, 24.603], [1.736, 9.519, 20.864], [2.141, 8.382, 19.06], [3.454, 8.388, 21.196], [6.788, 1.562, 19.47], [3.88, 7.057, 17.347], [1.704, 3.321, 24.599], [6.962, 9.869, 24.975], [8.414, 8.47, 19.106], [5.478, 9.64, 16.213], [3.459, 7.429, 25.022], [5.278, 5.661, 19.384], [3.487, 0.486, 21.388], [5.154, 4.392, 20.925], [0.133, 1.616, 19.468], [3.502, 6.946, 19.612], [-0.044, 2.174, 25.023], [3.457, 5.986, 23.497], [8.708, 7.1, 23.211], [3.428, 1.836, 19.834], [1.621, 4.445, 20.779], [8.706, 1.852, 23.209], [10.011, 10.739, 16.11], [-0.019, 8.538, 20.704], [3.461, 9.872, 24.973], [-0.04, 7.427, 25.026], [5.162, 8.295, 19.338], [8.744, 9.644, 20.798], [5.214, 9.82, 23.017], [5.207, 1.848, 23.213], [6.91, 5.731, 21.381], [8.71, 8.573, 24.599], [6.956, 5.985, 23.5], [0.007, 5.689, 21.389], [1.837, 5.759, 19.325], [3.456, 0.736, 23.496], [6.947, 4.618, 24.976], [1.713, 9.82, 23.012], [0.052, 0.496, 21.307], [5.203, 3.323, 24.601], [6.81, 0.53, 21.31], [6.926, 9.841, 14.057], [5.172, 9.579, 20.959], [8.698, 4.572, 23.018], [6.961, 7.425, 25.027], [1.704, 4.57, 23.016], [6.939, 7.192, 19.641], [-0.051, 4.617, 24.972], [3.452, 4.62, 24.973], [10.281, 3.324, 20.488], [3.754, 9.556, 17.619], [6.903, 4.382, 17.91], [3.326, 3.242, 21.236], [0.776, 7.82, 15.012], [5.915, 5.227, 13.79], [1.529, 3.27, 16.559], [0.07, 8.996, 16.991], [3.523, 5.712, 21.311], [7.666, 3.854, 13.874], [8.976, 6.596, 15.3], [5.374, 4.917, 16.238], [7.649, 8.427, 15.854], [8.495, 5.805, 19.309], [8.698, 10.418, 12.729], [-0.032, 1.718, 17.484], [6.504, 1.086, 15.66], [9.855, 2.823, 12.558], [7.342, 3.353, 20.255], [2.677, 9.475, 15.404], [2.719, 3.878, 14.79], [4.991, 0.394, 19.287], [10.147, 3.979, 14.9], [5.365, 9.687, 11.887], [5.52, 7.138, 15.152], [1.279, 1.264, 15.191], [4.883, 1.42, 11.914], [0.025, 7.33, 18.668], [0.525, 6.311, 13.418], [1.657, 9.705, 10.948], [4.69, 8.935, 14.016]]}, "notes_on_the_results": {"known_limit": "Where our DFT code holds a lanthanide's 4f shell in the core, it uses pslibrary's PAW files with an added f projector. That projector was set by agreement with VASP, so a repeat in VASP isn't wholly independent. "}, "run_times": ["melt and quench of 2 cells with the learned potential PET-MAD, 64 runs (174 atoms): 4,081 to 6,000 s each on 4 vCPUs (AMD EPYC).", "r²SCAN relaxation in our DFT code, 128 runs (174 atoms): 169 to 997 s each on 16 vCPUs (AMD EPYC, Intel Xeon).", "HSE06 single point in our DFT code, 4 runs (174 atoms): 548 to 1,548 s each on 16 vCPUs (AMD EPYC, Intel Xeon)."]}